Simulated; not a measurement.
{"material": "amorphous SiO₂/largely crystalline HfO₂ with an oxide layer of Zr, at 10.9×10¹⁴ cations/cm²", "family": "thinner and thicker dipole layers between amorphous silica and largely crystalline hafnia", "design": {"dopant": "Zr", "codopant": null, "share": 50, "cations": 12}, "added_cations_1e14_per_cm2": {"Zr": 10.88}, "method": "Learned potentials made this structure. NEP89 quenched the two films, and PET-MAD relaxed them, and then, with every mass set to 25 u, melted the middle of the stack at 5000 K, held it at 3200 K for 4.5 ps, cooled it to 1400 K in 9 ps and then to 100 K, and relaxed it. r²SCAN at 500 eV (PAW, Γ point, dipole correction) then relaxed it for up to 12 steps, towards 0.12 eV/Å. Atoms tagged 0 stayed where the potentials put them, and those tagged 2 moved as one body. The undoped stacks' and crystalline oxides' values were calculated beforehand in the DFT code, with the same PAW files. A threshold shift is the vacuum step of a blank, which is the same stack with a layer of HfO₂, less this stack's. The blank's layer has as many cations as this one. What HSE06 adds to the blank is taken from a blank with eight. No cell was tested for whether bonds still join the silica to the hafnia.", "check_against_measurements": "At this dose the method failed its check. With La, Al and Y, mean shifts from the blank were 0.37 V off, where predicting no shift gives 0.29, though the three came out in the measured order. From the stack with no layer, which wasn't the check's zero, they were 0.20 V off. The measured values were interpolated or scaled from other doses, and the other elements and quantities are unchecked at this one. No measured shift was compared for Zr.", "limits": "There is no silicon channel, gate metal or fixed charge, and the layer was put at the interface by hand. The potentials have no explicit long-range electrostatics. PET-MAD's energies favour large dipoles more than r²SCAN's do, so it probably exaggerates differences between layers. The slab's free faces can set its gap. The melt's height is fixed by an assumed volume for each oxide, which the added thickness mostly repeats.", "note": "This is one small glass. Its step scatters from glass to glass by 0.6 to 1.2 V, depending on the layer, so only the mean of many is a prediction. A state's shares are as the DFT code divides it among the atoms, and another division would give other shares.", "zero_of_the_shifts": "The blank only adds HfO₂ to HfO₂, which should shift nothing, yet its vacuum step lies 0.41 ± 0.05 V from that of the stack with no layer, for an unknown cause. So the zero of these shifts is unsure by about that much, and those from the blank were mostly more negative than the measured ones. This layer's mean shift is negative from the blank and positive from the stack with no layer, so the calculation doesn't show which way it moves a threshold.", "threshold_shift_of_all_cells_V": {"mean": -0.118, "standard_error": 0.066, "cells": 128, "mean_from_the_stack_with_no_layer": 0.292}, "r2SCAN": {"vacuum_step_hafnia_less_silica_eV": -2.046, "slab_gap_eV": 3.688, "highest_filled_state_shares": {"Si": 0.03, "O": 0.96, "Hf": 0.0, "Zr": 0.01}, "lowest_empty_state_shares": {"Si": 0.0, "O": 0.39, "Hf": 0.59, "Zr": 0.01}, "threshold_shift_V": 0.224, "largest_force_left_eV_per_angstrom": 0.056, "dopants": {"Zr": {"effective_coordination_number": 5.06, "oxygen_bond_angstrom": 2.076, "share_of_its_oxygens_on_Si": 0.38, "share_of_its_oxygens_on_Hf": 0.49}}, "Si_O_Si_bridges": 38, "oxygens_on_one_Si": 20, "O_O_bonds": 0}, "structure_from_the_learned_potentials": {"cell_angstrom": [10.5, 10.5, 31.0], "elements": "Si Si Si O O O O O Si O O O O O O O O O Si O Si O O O Si O O O O O Si O Si O O Si Si O Si Si Si O O O Si O O O Si O O Si O Si Si O O O O O O O O Si O O O Si Si O Si Si Hf O O Hf Hf O Hf O O O O O O Hf O Hf O Hf Hf O O Hf Hf O O O O Hf O O Hf O O O O Hf Hf Hf O Hf O O O O O Hf O O O O O Hf O Hf Hf O Hf O O O Hf O Hf O O O O O Hf O O O O O O O O Zr Zr O Zr O Zr O O O O O O O O Zr O Zr O Zr O Zr O O Zr Zr O Zr O O O Zr", "tags": "101000110010010110110100101010110101100011110110011011010001100101011000122122212221121222221212122211121121112211112121112121221111222221211121111111111111111111111111111111111111", "positions_angstrom": [[4.723, 9.203, 11.16], [5.356, 6.507, 6.072], [3.821, 1.294, 9.617], [4.18, 5.397, 5.911], [1.628, 4.806, 5.839], [1.114, 8.47, 8.006], [4.203, 2.764, 10.084], [7.514, 8.21, 14.313], [8.049, 5.33, 6.284], [6.78, 2.412, 8.736], [8.297, 3.393, 18.233], [6.089, 2.103, 6.22], [2.906, 4.525, 8.135], [5.239, 4.857, 9.43], [0.042, 10.028, 6.207], [0.284, 5.631, 17.359], [4.611, 7.749, 14.65], [6.75, 5.894, 5.478], [3.658, 5.42, 9.229], [5.762, 2.647, 19.132], [1.043, 8.726, 6.414], [5.4, 8.226, 10.021], [2.514, 9.02, 5.854], [9.442, 9.755, 8.54], [0.81, 1.769, 9.61], [4.476, 9.098, 7.758], [3.929, 8.287, 17.794], [7.927, 3.803, 6.792], [2.258, 1.01, 9.754], [8.487, 1.21, 6.989], [9.34, 4.805, 11.434], [1.904, 10.487, 12.582], [0.017, 8.71, 9.164], [0.492, 5.08, 11.601], [3.513, 2.834, 6.198], [2.512, 10.295, 15.894], [9.291, 1.724, 11.998], [0.571, 7.324, 5.753], [4.574, 1.642, 6.571], [4.758, 7.742, 8.592], [5.756, 3.3, 9.849], [9.006, 3.32, 11.851], [4.703, 0.293, 10.595], [4.121, 10.284, 15.614], [0.358, 5.767, 6.192], [0.995, 3.38, 9.672], [0.774, 9.232, 10.477], [5.62, 6.753, 7.654], [9.351, 6.058, 8.718], [2.804, 5.23, 10.559], [8.921, 5.013, 9.881], [4.083, 9.208, 6.177], [2.237, 1.323, 15.292], [1.691, 4.146, 10.916], [9.804, 0.37, 7.411], [9.691, 7.388, 9.542], [4.896, 7.964, 5.453], [0.142, 5.61, 7.813], [4.504, 1.344, 8.176], [7.907, 0.931, 12.121], [3.66, 4.011, 15.672], [0.369, 1.413, 8.116], [4.37, 0.25, 5.753], [6.562, 4.735, 15.832], [9.456, 5.36, 5.457], [6.418, 8.738, 16.857], [3.315, 7.041, 8.758], [1.724, 9.09, 11.796], [7.389, 2.254, 18.907], [8.207, 6.273, 7.604], [3.06, 4.377, 6.512], [7.349, 2.369, 7.2], [8.044, 4.16, 21.588], [9.906, 5.167, 25.491], [6.41, 7.974, 25.546], [4.747, 2.183, 21.019], [1.16, 9.125, 25.116], [9.908, 10.417, 25.492], [8.157, 3.874, 25.12], [6.121, 5.245, 14.344], [1.158, 7.655, 23.725], [1.156, 5.13, 23.533], [2.907, 5.167, 25.487], [2.688, 9.034, 21.173], [9.902, 1.033, 21.944], [2.908, 1.291, 24.017], [1.659, 9.004, 15.518], [8.16, 9.124, 25.12], [6.405, 2.724, 25.547], [6.407, 1.288, 24.022], [1.157, 3.875, 25.115], [8.156, 2.403, 23.734], [5.95, 3.75, 21.558], [2.909, 6.541, 24.017], [8.105, 0.256, 21.394], [4.666, 10.38, 23.534], [7.982, 2.176, 20.472], [2.909, 7.977, 25.542], [4.663, 5.131, 23.535], [4.658, 3.874, 25.117], [3.047, 1.243, 21.959], [5.513, 5.633, 16.814], [1.306, 4.245, 21.412], [8.159, 7.654, 23.731], [9.588, 8.703, 17.101], [3.048, 5.755, 13.092], [8.157, 5.128, 23.537], [4.593, 3.866, 17.766], [1.171, 7.471, 20.896], [2.917, 9.433, 19.028], [4.66, 7.655, 23.729], [9.906, 1.288, 24.02], [4.807, 7.624, 20.379], [8.478, 5.337, 20.095], [0.809, 3.058, 19.787], [1.438, 8.016, 18.929], [8.157, 10.378, 23.537], [1.921, 2.085, 18.239], [6.407, 5.165, 25.494], [2.182, 6.291, 15.545], [6.605, 6.246, 21.861], [2.759, 6.252, 21.841], [1.156, 10.38, 23.533], [8.046, 7.413, 20.923], [9.911, 7.976, 25.543], [4.116, 5.884, 14.658], [4.662, 9.125, 25.118], [1.156, 2.404, 23.726], [1.208, 0.186, 21.472], [8.068, 5.234, 15.953], [3.857, 1.983, 17.417], [9.788, 6.867, 21.877], [6.409, 6.538, 24.021], [4.658, 2.405, 23.728], [9.907, 6.54, 24.019], [6.408, 10.415, 25.496], [2.909, 10.417, 25.486], [4.192, 1.996, 13.406], [2.906, 2.727, 25.541], [6.212, 0.821, 14.492], [4.675, 5.501, 21.233], [4.576, 0.055, 19.988], [9.908, 2.726, 25.544], [2.144, 0.035, 17.461], [4.916, 5.331, 19.246], [6.076, 3.234, 16.243], [6.193, 0.985, 21.921], [10.196, 6.852, 14.913], [7.53, 0.803, 18.216], [4.866, 9.378, 21.533], [1.662, 1.79, 13.37], [10.218, 1.557, 13.304], [5.947, 1.231, 12.438], [6.848, 8.955, 21.701], [5.868, 9.2, 14.85], [3.232, 8.662, 11.317], [2.121, 3.022, 11.932], [6.321, 2.942, 11.306], [0.756, 5.589, 20.115], [0.452, 2.93, 17.21], [2.651, 4.066, 18.101], [1.018, 4.065, 14.326], [0.141, 9.102, 21.219], [10.024, 4.349, 18.731], [5.542, 9.566, 12.515], [8.296, 6.48, 14.331], [8.542, 9.463, 19.982], [1.159, 6.103, 13.502], [9.939, 3.788, 21.939], [4.584, 1.85, 15.327], [8.806, 5.864, 12.513], [10.207, 1.314, 10.691], [7.975, 9.332, 18.001], [1.58, 4.378, 16.174], [1.124, 7.883, 12.664], [0.657, 7.621, 16.626], [7.32, 7.55, 19.005], [1.809, 0.657, 19.666], [3.4, 3.76, 21.056], [5.433, 7.197, 18.319]]}, "structure_after_r2SCAN": {"cell_angstrom": [10.5, 10.5, 31.0], "elements": "Si Si Si O O O O O Si O O O O O O O O O Si O Si O O O Si O O O O O Si O Si O O Si Si O Si Si Si O O O Si O O O Si O O Si O Si Si O O O O O O O O Si O O O Si Si O Si Si Hf O O Hf Hf O Hf O O O O O O Hf O Hf O Hf Hf O O Hf Hf O O O O Hf O O Hf O O O O Hf Hf Hf O Hf O O O O O Hf O O O O O Hf O Hf Hf O Hf O O O Hf O Hf O O O O O Hf O O O O O O O O Zr Zr O Zr O Zr O O O O O O O O Zr O Zr O Zr O Zr O O Zr Zr O Zr O O O Zr", "tags": "101000110010010110110100101010110101100011110110011011010001100101011000122122212221121222221212122211121121112211112121112121221111222221211121111111111111111111111111111111111111", "positions_angstrom": [[4.75, 9.178, 11.151], [5.356, 6.507, 6.072], [3.835, 1.269, 9.62], [4.18, 5.397, 5.911], [1.628, 4.806, 5.839], [1.114, 8.47, 8.006], [4.203, 2.739, 10.096], [7.659, 8.142, 14.344], [8.049, 5.33, 6.284], [6.78, 2.412, 8.736], [8.459, 3.237, 18.282], [6.089, 2.103, 6.22], [2.906, 4.525, 8.135], [5.24, 4.834, 9.439], [0.042, 10.028, 6.207], [0.446, 5.487, 17.39], [4.778, 7.627, 14.695], [6.75, 5.894, 5.478], [3.664, 5.413, 9.23], [5.945, 2.46, 19.169], [1.043, 8.726, 6.414], [5.425, 8.205, 10.014], [2.514, 9.02, 5.854], [9.442, 9.755, 8.54], [0.834, 1.734, 9.61], [4.476, 9.098, 7.758], [4.125, 8.123, 17.85], [7.927, 3.803, 6.792], [2.274, 0.963, 9.751], [8.487, 1.21, 6.989], [9.387, 4.767, 11.444], [1.912, 10.424, 12.608], [0.017, 8.71, 9.164], [0.541, 5.005, 11.65], [3.513, 2.834, 6.198], [2.63, 10.164, 15.899], [9.341, 1.692, 12.006], [0.571, 7.324, 5.753], [4.574, 1.642, 6.571], [4.758, 7.742, 8.592], [5.756, 3.277, 9.858], [9.026, 3.278, 11.836], [4.73, 0.265, 10.586], [4.239, 10.165, 15.636], [0.358, 5.767, 6.192], [1.032, 3.343, 9.685], [0.778, 9.192, 10.494], [5.62, 6.753, 7.654], [9.351, 6.058, 8.718], [2.815, 5.207, 10.564], [8.972, 5.004, 9.894], [4.083, 9.208, 6.177], [2.334, 1.188, 15.313], [1.739, 4.088, 10.93], [9.804, 0.37, 7.411], [9.681, 7.393, 9.533], [4.896, 7.964, 5.453], [0.142, 5.61, 7.813], [4.504, 1.344, 8.176], [7.969, 0.875, 12.129], [3.806, 3.877, 15.7], [0.369, 1.413, 8.116], [4.37, 0.25, 5.753], [6.704, 4.608, 15.86], [9.456, 5.36, 5.457], [6.58, 8.596, 16.893], [3.315, 7.041, 8.758], [1.744, 9.036, 11.798], [7.57, 2.083, 18.952], [8.207, 6.273, 7.604], [3.06, 4.377, 6.512], [7.349, 2.369, 7.2], [8.24, 3.975, 21.627], [10.114, 4.942, 25.534], [6.617, 7.749, 25.59], [4.942, 1.983, 21.055], [1.368, 8.9, 25.159], [10.116, 10.192, 25.536], [8.365, 3.649, 25.164], [6.252, 5.114, 14.376], [1.366, 7.43, 23.768], [1.364, 4.906, 23.576], [3.115, 4.942, 25.53], [2.893, 8.834, 21.177], [10.106, 0.82, 21.987], [3.116, 1.066, 24.06], [1.799, 8.858, 15.534], [8.368, 8.899, 25.163], [6.613, 2.499, 25.591], [6.615, 1.063, 24.065], [1.365, 3.65, 25.158], [8.363, 2.178, 23.777], [6.142, 3.548, 21.594], [3.117, 6.316, 24.06], [8.307, 0.057, 21.428], [4.874, 10.155, 23.578], [8.168, 1.99, 20.516], [3.117, 7.752, 25.586], [4.871, 4.906, 23.578], [4.866, 3.65, 25.161], [3.276, 1.004, 22.012], [5.647, 5.489, 16.849], [1.499, 4.061, 21.43], [8.366, 7.429, 23.774], [9.76, 8.533, 17.146], [3.188, 5.68, 13.114], [8.365, 4.903, 23.58], [4.76, 3.701, 17.807], [1.387, 7.281, 20.898], [3.1, 9.292, 19.036], [4.868, 7.43, 23.772], [10.114, 1.064, 24.063], [5.029, 7.401, 20.455], [8.667, 5.16, 20.137], [0.978, 2.891, 19.81], [1.636, 7.849, 18.938], [8.365, 10.154, 23.581], [2.075, 1.924, 18.261], [6.615, 4.94, 25.537], [2.338, 6.158, 15.577], [6.828, 6.03, 21.91], [2.954, 6.042, 21.878], [1.364, 10.155, 23.576], [8.243, 7.214, 20.946], [10.119, 7.752, 25.586], [4.257, 5.772, 14.683], [4.869, 8.9, 25.161], [1.364, 2.179, 23.769], [1.412, -0.023, 21.51], [8.196, 5.146, 16.001], [4.014, 1.823, 17.455], [9.987, 6.684, 21.919], [6.617, 6.314, 24.064], [4.866, 2.18, 23.771], [10.115, 6.315, 24.062], [6.616, 10.19, 25.539], [3.117, 10.192, 25.529], [4.268, 1.909, 13.434], [3.114, 2.502, 25.584], [6.303, 0.73, 14.492], [4.882, 5.301, 21.269], [4.788, -0.166, 20.007], [10.116, 2.502, 25.588], [2.283, -0.12, 17.482], [5.103, 5.138, 19.289], [6.223, 3.1, 16.265], [6.384, 0.775, 21.958], [10.344, 6.715, 14.938], [7.722, 0.639, 18.255], [5.065, 9.179, 21.572], [1.721, 1.737, 13.399], [10.275, 1.564, 13.313], [6.011, 1.161, 12.43], [7.046, 8.75, 21.751], [6.004, 9.102, 14.89], [3.255, 8.647, 11.303], [2.179, 2.96, 11.941], [6.329, 2.889, 11.309], [0.947, 5.409, 20.141], [0.614, 2.8, 17.239], [2.815, 3.908, 18.124], [1.169, 3.958, 14.359], [0.35, 8.905, 21.207], [10.198, 4.189, 18.754], [5.577, 9.515, 12.505], [8.421, 6.399, 14.377], [8.724, 9.276, 20.017], [1.299, 6.023, 13.52], [10.136, 3.603, 21.971], [4.695, 1.738, 15.339], [8.847, 5.811, 12.537], [10.243, 1.272, 10.698], [8.141, 9.165, 18.03], [1.744, 4.238, 16.204], [1.197, 7.791, 12.66], [0.827, 7.467, 16.669], [7.507, 7.369, 19.024], [2.023, 0.515, 19.722], [3.589, 3.543, 21.084], [5.614, 7.014, 18.375]]}, "run_times": ["melt and quench of 2 cells with the learned potential PET-MAD, 64 runs (180 atoms): 3,702 to 5,894 s each on 4 vCPUs (AMD EPYC, Intel Xeon).", "r²SCAN relaxation, 128 runs (180 atoms): 91 to 1,520 s each on 16 vCPUs (AMD EPYC, Intel Xeon).", "HSE06 single point, 4 runs (180 atoms): 464 to 622 s each on 16 vCPUs (AMD EPYC)."]}